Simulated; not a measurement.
{"formula": "AuZnSb2", "space_group": "Cm", "property": "Bader charges", "method": {"name": "r²SCAN, with Bader's analysis of the density", "program": "our DFT code", "known_error": "In our tests on over 100 crystals, our DFT code's and VASP's mean charges of an element differed by 0.01 e in the median, and by about 0.3 e at most, in perchlorates, where our DFT code's match a calculation with all the electrons."}, "notes": ["Sites are numbered by element in the order of the structure's list, and are given only where an element's atoms differ by 0.05 e or more.", "A Bader charge is not an oxidation state: in a salt it's usually smaller, and in an alloy it also counts how the atoms share the space.", "Our own script averages the atoms' charges, and gives any maximum of the density on a bond between two like atoms of a non-metal or metalloid to those atoms.", "Electrons between the atoms, as in an electride, count as an atom's unless the density has a maximum there.", "The values leave out spin–orbit coupling."], "structure": {"cell": {"a": 8.111, "b": 3.959, "c": 6.284, "beta": 112.01}, "sites": [["Au", "2a", 0, 0, 0], ["Zn", "2a", 0.2362, 0, 0.8128], ["Sb", "2a", 0.4544, 0, 0.5937], ["Sb", "2a", 0.7714, 0, 0.2234]], "relaxed_in": "r²SCAN", "starting_structure": "a calculated one from the Alexandria database"}, "values": {"mean_charges_e": {"Au": -0.63, "Zn": 0.42, "Sb": 0.11}, "charges_of_unlike_sites_e": {"Sb1": -0.05, "Sb2": 0.26}, "mean_basin_volumes_Å3": {"Au": 24.1, "Zn": 14.9, "Sb": 27.3}}, "ground_state": {"method": "r²SCAN", "program": "our DFT code", "energy_above_hull_meV_per_atom": 116, "magnetic_order": "none"}, "run_times": {"this_property": ["Our DFT code, r²SCAN single point with Bader charges (4 atoms, 2,304 k-points): 43 s on 16 vCPUs (Intel Xeon)."]}}